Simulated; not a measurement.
{"formula": "Ca2Cu", "space_group": "Pnma", "property": "shifts of the vibrations at Γ with pressure", "method": {"name": "harmonic modes at Γ, from force constants by displacements in r²SCAN+rVV10, in cells with 2% less and more volume, with the shape and atoms relaxed", "program": "The DFT code, with our own scripts for the modes and their slopes", "known_error": "In our only test on a metal, Sb, the slope was nearly twice the measured one, while in 14 insulators without moments, half of 62 measured slopes, all under 10 cm⁻¹ per GPa, were met within 0.4."}, "notes": ["A Grüneisen parameter is −d ln ν/d ln V, and a slope is that times the frequency over the bulk modulus, both at zero pressure and 0 K.", "Under 50 cm⁻¹ neither a Grüneisen parameter nor a slope counts as a value, since a small error in the forces can change them much.", "In our tests, two codes' Grüneisen parameters differed by up to 0.15 for lines above 170 cm⁻¹, and mostly by up to 0.4 for those from 90 to 150, and none under 90 was compared. For a line near 90 cm⁻¹ that pressure softens fast, they were −5.9 and −4.4.", "In our tests on 20 non-magnetic metals in r²SCAN, 1.5 times the k-points along each axis changed the highest line's Grüneisen parameter by 3% or less in 18, and by 10 and 14% in the other two.", "The k-points can move a metal's low modes far: in our tests a denser mesh raised one by half in one metal, and made a large imaginary one real in another."], "caution": "Some of these results are doubtful; see the notes after them.", "values": {"highest_mode_slope_cm-1_per_GPa": 5.7, "highest_mode_gruneisen_parameter": 0.76, "least_gruneisen_parameter_of_modes_from_50_cm-1": 0.4, "modes": [{"frequency_cm-1": 29, "symmetry": "Au", "allowed_in": "neither Raman nor infrared", "gruneisen_parameter": null, "slope_cm-1_per_GPa": null, "kinetic_energy_and_motion": "Ca 50%, Cu 50%"}, {"frequency_cm-1": 40, "symmetry": "B1u", "allowed_in": "infrared", "gruneisen_parameter": null, "slope_cm-1_per_GPa": null, "kinetic_energy_and_motion": "Cu 64%, Ca 36%"}, {"frequency_cm-1": 68, "symmetry": "B3u", "allowed_in": "infrared", "gruneisen_parameter": 1.6, "slope_cm-1_per_GPa": 4.3, "kinetic_energy_and_motion": "Ca 51%, Cu 49%"}, {"frequency_cm-1": 76, "symmetry": "B3u", "allowed_in": "infrared", "gruneisen_parameter": 1.3, "slope_cm-1_per_GPa": 3.8, "kinetic_energy_and_motion": "Ca 53%, Cu 47%"}, {"frequency_cm-1": 77, "symmetry": "Ag", "allowed_in": "Raman", "gruneisen_parameter": 0.5, "slope_cm-1_per_GPa": 1.4, "kinetic_energy_and_motion": "Ca 99%"}, {"frequency_cm-1": 89, "symmetry": "B3g", "allowed_in": "Raman", "gruneisen_parameter": 0.4, "slope_cm-1_per_GPa": 1.5, "kinetic_energy_and_motion": "Ca 97%"}, {"frequency_cm-1": 90, "symmetry": "B1g", "allowed_in": "Raman", "gruneisen_parameter": 0.6, "slope_cm-1_per_GPa": 2.2, "kinetic_energy_and_motion": "Ca 99%"}, {"frequency_cm-1": 95, "symmetry": "B1u", "allowed_in": "infrared", "gruneisen_parameter": 1.7, "slope_cm-1_per_GPa": 6.4, "kinetic_energy_and_motion": "Ca 73%, Cu 27%"}, {"frequency_cm-1": 107, "symmetry": "B2g", "allowed_in": "Raman", "gruneisen_parameter": 1.0, "slope_cm-1_per_GPa": 4.2, "kinetic_energy_and_motion": "Ca 91%"}, {"frequency_cm-1": 117, "symmetry": "Ag", "allowed_in": "Raman", "gruneisen_parameter": 0.6, "slope_cm-1_per_GPa": 2.6, "kinetic_energy_and_motion": "Cu 74%, Ca 26%"}, {"frequency_cm-1": 119, "symmetry": "B2g", "allowed_in": "Raman", "gruneisen_parameter": 0.7, "slope_cm-1_per_GPa": 3.4, "kinetic_energy_and_motion": "Cu 73%, Ca 27%"}, {"frequency_cm-1": 123, "symmetry": "B3u", "allowed_in": "infrared", "gruneisen_parameter": 0.6, "slope_cm-1_per_GPa": 2.9, "kinetic_energy_and_motion": "Ca 70%, Cu 30%"}, {"frequency_cm-1": 125, "symmetry": "Au", "allowed_in": "neither Raman nor infrared", "gruneisen_parameter": 0.8, "slope_cm-1_per_GPa": 3.9, "kinetic_energy_and_motion": "Ca 73%, Cu 27%"}, {"frequency_cm-1": 127, "symmetry": "B2u", "allowed_in": "infrared", "gruneisen_parameter": 0.7, "slope_cm-1_per_GPa": 3.5, "kinetic_energy_and_motion": "Cu 55%, Ca 45%"}, {"frequency_cm-1": 129, "symmetry": "B2g", "allowed_in": "Raman", "gruneisen_parameter": 0.9, "slope_cm-1_per_GPa": 4.4, "kinetic_energy_and_motion": "Cu 74%, Ca 26%"}, {"frequency_cm-1": 132, "symmetry": "Ag", "allowed_in": "Raman", "gruneisen_parameter": 1.0, "slope_cm-1_per_GPa": 5.3, "kinetic_energy_and_motion": "Cu 92%"}, {"frequency_cm-1": 134, "symmetry": "B1u", "allowed_in": "infrared", "gruneisen_parameter": 1.0, "slope_cm-1_per_GPa": 5.2, "kinetic_energy_and_motion": "Ca 64%, Cu 36%"}, {"frequency_cm-1": 137, "symmetry": "Au", "allowed_in": "neither Raman nor infrared", "gruneisen_parameter": 0.8, "slope_cm-1_per_GPa": 4.5, "kinetic_energy_and_motion": "Ca 76%, Cu 24%"}, {"frequency_cm-1": 140, "symmetry": "Ag", "allowed_in": "Raman", "gruneisen_parameter": 0.9, "slope_cm-1_per_GPa": 4.8, "kinetic_energy_and_motion": "Ca 75%, Cu 25%"}, {"frequency_cm-1": 141, "symmetry": "B3g", "allowed_in": "Raman", "gruneisen_parameter": 0.8, "slope_cm-1_per_GPa": 4.3, "kinetic_energy_and_motion": "Ca 89%"}, {"frequency_cm-1": 147, "symmetry": "B2g", "allowed_in": "Raman", "gruneisen_parameter": 0.6, "slope_cm-1_per_GPa": 3.6, "kinetic_energy_and_motion": "Ca 64%, Cu 36%"}, {"frequency_cm-1": 148, "symmetry": "B2u", "allowed_in": "infrared", "gruneisen_parameter": 1.2, "slope_cm-1_per_GPa": 6.8, "kinetic_energy_and_motion": "Ca 100%"}, {"frequency_cm-1": 148, "symmetry": "B1g", "allowed_in": "Raman", "gruneisen_parameter": 0.9, "slope_cm-1_per_GPa": 5.2, "kinetic_energy_and_motion": "Ca 80%, Cu 20%"}, {"frequency_cm-1": 158, "symmetry": "B2g", "allowed_in": "Raman", "gruneisen_parameter": 1.3, "slope_cm-1_per_GPa": 8.3, "kinetic_energy_and_motion": "Ca 92%"}, {"frequency_cm-1": 169, "symmetry": "B1u", "allowed_in": "infrared", "gruneisen_parameter": 1.1, "slope_cm-1_per_GPa": 7.3, "kinetic_energy_and_motion": "Ca 83%, Cu 17%"}, {"frequency_cm-1": 170, "symmetry": "Ag", "allowed_in": "Raman", "gruneisen_parameter": 1.3, "slope_cm-1_per_GPa": 8.7, "kinetic_energy_and_motion": "Ca 94%"}, {"frequency_cm-1": 170, "symmetry": "B3u", "allowed_in": "infrared", "gruneisen_parameter": 1.27, "slope_cm-1_per_GPa": 8.5, "kinetic_energy_and_motion": "Ca 88%"}, {"frequency_cm-1": 182, "symmetry": "Ag", "allowed_in": "Raman", "gruneisen_parameter": 1.14, "slope_cm-1_per_GPa": 8.1, "kinetic_energy_and_motion": "Ca 98%"}, {"frequency_cm-1": 183, "symmetry": "B3u", "allowed_in": "infrared", "gruneisen_parameter": 1.2, "slope_cm-1_per_GPa": 8.6, "kinetic_energy_and_motion": "Ca 83%, Cu 17%"}, {"frequency_cm-1": 184, "symmetry": "B2g", "allowed_in": "Raman", "gruneisen_parameter": 1.33, "slope_cm-1_per_GPa": 9.7, "kinetic_energy_and_motion": "Ca 99%"}, {"frequency_cm-1": 185, "symmetry": "B1u", "allowed_in": "infrared", "gruneisen_parameter": 1.3, "slope_cm-1_per_GPa": 9.4, "kinetic_energy_and_motion": "Ca 87%"}, {"frequency_cm-1": 190, "symmetry": "B3g", "allowed_in": "Raman", "gruneisen_parameter": 0.69, "slope_cm-1_per_GPa": 5.1, "kinetic_energy_and_motion": "Cu 86%"}, {"frequency_cm-1": 191, "symmetry": "B1g", "allowed_in": "Raman", "gruneisen_parameter": 0.76, "slope_cm-1_per_GPa": 5.7, "kinetic_energy_and_motion": "Cu 79%, Ca 21%"}], "bulk_modulus_GPa": 25, "percent_change_of_axes_for_1_percent_of_volume": {"a": 0.46, "b": 0.21, "c": 0.32}}, "structure": {"cell": {"a": 6.053, "b": 4.128, "c": 14.454}, "sites": [["Ca", "4c", 0.1326, 0.25, 0.1646], ["Ca", "4c", 0.3649, 0.25, 0.909], ["Cu", "4c", 0.3952, 0.25, 0.5152]], "relaxed_in": "r²SCAN+rVV10", "starting_structure": "a calculated one from the Materials Project"}, "ground_state": {"method": "r²SCAN+rVV10", "program": "dft", "energy_above_hull_meV_per_atom": 0, "magnetic_order": "none"}, "notes_on_the_results": {"notes": ["If it's really a metal, free electrons largely hide the infrared lines.", "A separate calculation of its harmonic spectrum, by frozen waves, found no imaginary mode at its own wavevectors."]}, "run_times": {"this_property": ["r²SCAN+rVV10 relaxation in a fixed cell, 6 runs (12 atoms, 252 k-points): from 16 s (1 step) to 27 s (3 steps) on 16 vCPUs (AMD EPYC), summing to 2.2 min.", "r²SCAN+rVV10 finite-difference Γ-point phonons with their ground state, 3 runs (12 atoms, 252 k-points): 9.4 to 11 min each on 16 vCPUs (AMD EPYC), summing to 29 min.", "Together these used 8.4 vCPU-hours."]}}